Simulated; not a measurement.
{"formula": "Ti3Se4", "space_group": "C2/m", "property": "core-level shift in X-ray photoemission", "of": {"line": "Ti 2p", "reference": "titanium, in space group 194"}, "method": {"name": "r²SCAN without spin–orbit coupling, with a core electron lifted to the Fermi level on one atom in a supercell of 42 atoms, and the valence electrons relaxed (ΔSCF), with collinear spins in the supercells of both the crystal and the reference. Our own script subtracts the reference crystal's result", "program": "VASP 6.6.1", "known_error": "Our only tests on magnets were ten lines of Fe, Co, Ni, NiO, Co₃Sn₂S₂, CuBi₂O₄ and VN (to which r²SCAN gives moments), of which divalent Cu's lay 1.5 eV below the measured one, and the others from 0.7 below to 0.4 above, while in ionic oxides without moments most lines were about 1 eV too high. Those tests allowed no spin in the references, or in crystals without moments."}, "notes": ["The sites of Ti are numbered as the structure lists them, and a value without a site is the mean over its atoms.", "A positive shift is a higher binding energy than the reference's. The initial-state part is from the level's depth in the ground state, and the screening part is positive where the hole is screened less well than in the reference. Satellites, vibrations and surfaces are left out.", "The reference was calculated at its measured structure.", "The remaining notes are on the crystal's structure and ground state.", "A real form can lie above another if it is made at high pressure or temperature. DFT can also misrank two forms, as r²SCAN puts rutile above anatase, and hcp Co above bcc.", "Without a U, r²SCAN can turn an insulating sulfide or selenide with moments into a metal, as r²SCAN did GaV₄S₈ in our tests, though most such metals had no gap in HSE06 either.", "r²SCAN can give a metal moments that are too large, or that the real one lacks, and can choose the wrong order."], "caution": "The crystal's structure or ground state is in some doubt; see the notes after the results.", "structure": {"cell": {"a": 13.639, "b": 3.615, "c": 6.459, "beta": 117.57}, "sites": [["Ti", "2a", 0, 0, 0], ["Ti", "4i", 0.2523, 0, 0.2944], ["Se", "4i", 0.1133, 0, 0.4523], ["Se", "4i", 0.3656, 0, 0.0291]], "relaxed_in": "r²SCAN", "starting_structure": "a calculated one from the Materials Project"}, "values": {"binding_energy_from_the_fermi_level_eV": 453.67, "binding_energy_shift_eV": -0.13, "initial_state_part_eV": 0.72, "screening_part_eV": -0.85, "binding_energy_from_the_fermi_level_by_site_eV": {"Ti1": 453.44, "Ti2": 453.79}, "binding_energy_shift_by_site_eV": {"Ti1": -0.36, "Ti2": -0.01}, "initial_state_part_by_site_eV": {"Ti1": 0.76, "Ti2": 0.7}, "screening_part_by_site_eV": {"Ti1": -1.11, "Ti2": -0.72}, "counted_from": "the Fermi level", "reference_counted_from": "the Fermi level"}, "ground_state": {"method": "r²SCAN", "program": "our DFT code", "energy_above_hull_meV_per_atom": 10, "magnetic_order": "antiferromagnetic", "kind_of_order_is_decided_in_this_method": false}, "notes_on_the_results": {"notes": ["The spins were started in the crystal's antiferromagnetic order. The calculated moment on Ti, if it is real, would split the line into a multiplet. That is left out, since the level is averaged over both spins, so a spectrum's tallest peak may lie elsewhere. The hole changes its atom's valence moment from 0.8 to 2.3 μB at Ti1 and from 0.7 to 2.2 μB at Ti2. A real line then has satellites, and this is the energy of its best screened part.", "In the reference, the hole changes its atom's moment from 0.0 to 2.2 μB, which is part of the screening there.", "The level's depth is from the crystal's own cell, and the screening part from two runs of the supercell with the same settings, with the hole and without. There the hole's atom is a species of its own, and the others may have softer PAW files. In the reference, the hole's atom was started with 2 μB, which lasts only with the hole, and the energy with the hole was minimised directly, since mixing can lose that moment. A moment can lower a hole's energy by tenths of an eV, so this shift shouldn't be set beside one that was calculated without spin. No other start or filling of the orbitals was tried. With the hole, the reference's other atoms take moments of up to 0.4 μB, so its energy may depend somewhat on the supercell's size.", "The remaining notes are on the crystal's structure and ground state.", "The crystal lies 10 meV per atom above another structure of this formula, one from the Materials Project in space group P6_3/m.", "The magnetic order is undecided, since the lowest states are too close to rank with confidence."]}, "run_times": {"this_property": ["VASP, r²SCAN ground state with its core levels, 2 runs: 37 s (2 atoms, 6,776 k-points) and 18 min (14 atoms, 400 k-points, spin-polarised) on 16 vCPUs.", "VASP, r²SCAN ΔSCF core-level binding energy from a ground state and a core-hole run, 3 runs (spin-polarised): from 45 min to 2.2 h (both of those: 42 atoms, 32 k-points) on 16 vCPUs, summing to 3.8 h.", "Together these used 65 vCPU-hours.", "Its runs, timed or not, include those on its reference."]}}